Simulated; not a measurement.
{"material": "amorphous As₂₆Se₄₁Te₃₃", "nominal_atomic_percent": {"As": 26.0, "Se": 41.0, "Te": 33.0}, "how_its_cells_were_made": "A learned potential (a NEP) cooled 6 melts of about 100 atoms (starting temperature 1200 K) at 0.7 K/ps, under 0.3 GPa, and another, PET-MAD, annealed them. VASP, in r²SCAN+rVV10 without spin, then relaxed each glass's atoms and volume at 0 K. The melts were cooled under a load, which was chosen to bring six trial glasses near their measured densities. So fast a quench leaves more disorder than a real glass has, and the composition may really crystallise or unmix.", "cell": "Number 4 of 5. One cell's values scatter about the glass's.", "atoms_in_the_cell": {"As": 26, "Se": 41, "Te": 33}, "structure": {"method": "A learned potential's quench, last relaxed in r²SCAN+rVV10 by our DFT code.", "cubic_cell_side_angstrom": 14.642, "positions_angstrom": {"As": [[14.58, 5.2, 9.82], [14.41, 14.03, 14.04], [7.36, 6.5, 2.31], [8.01, 2.46, 0.95], [14.55, 8.79, 10.39], [5.17, 13.31, 11.27], [1.12, 1.93, 9.89], [1.37, 9.84, 7.31], [12.08, 1.38, 9.69], [3.01, 1.29, 13.04], [4.12, 6.64, 12.98], [0.95, 11.0, 11.0], [14.51, 1.7, 2.32], [5.74, 9.23, 8.6], [10.4, 6.23, 3.8], [6.96, 14.29, 3.04], [11.66, 8.79, 0.84], [9.85, 7.98, 10.07], [8.54, 4.57, 12.72], [8.25, 5.37, 8.87], [8.7, 0.51, 14.07], [13.03, 1.57, 5.61], [2.33, 8.16, 10.09], [3.46, 6.57, 1.67], [6.71, 6.37, 6.36], [2.95, 12.12, 1.27]], "Se": [[13.62, 12.44, 11.14], [12.4, 2.26, 3.39], [2.31, 5.79, 10.0], [0.61, 11.08, 5.41], [9.09, 8.14, 3.14], [12.16, 11.06, 1.75], [10.77, 2.04, 6.32], [5.06, 6.93, 8.05], [5.98, 1.59, 1.98], [4.55, 10.63, 6.89], [12.9, 8.35, 13.44], [10.36, 1.8, 12.89], [12.84, 13.9, 4.87], [5.81, 11.36, 12.58], [14.17, 2.85, 0.3], [1.78, 0.09, 11.36], [6.97, 5.47, 10.98], [3.37, 3.25, 11.65], [6.68, 3.56, 13.91], [10.11, 14.3, 1.26], [4.62, 10.38, 2.95], [13.83, 9.21, 8.14], [10.54, 6.91, 6.07], [14.36, 3.34, 11.36], [5.1, 7.81, 0.17], [1.13, 10.53, 1.7], [10.55, 0.45, 8.06], [0.24, 3.88, 7.83], [13.28, 11.94, 13.43], [7.8, 9.18, 7.4], [2.0, 13.01, 13.91], [4.81, 4.92, 2.78], [1.82, 11.7, 8.88], [8.34, 4.8, 3.66], [5.22, 0.32, 13.02], [13.94, 14.0, 1.71], [14.09, 0.39, 8.88], [2.86, 5.12, 14.45], [2.57, 8.51, 12.5], [7.31, 14.17, 10.47], [12.98, 7.89, 2.57]], "Te": [[4.84, 0.44, 8.4], [7.89, 12.15, 8.99], [12.71, 5.51, 6.62], [7.59, 3.01, 7.83], [2.94, 4.24, 7.03], [6.3, 10.01, 5.13], [13.24, 12.39, 6.86], [11.02, 14.37, 11.45], [6.38, 12.88, 0.82], [1.14, 5.15, 3.42], [7.88, 10.68, 1.37], [10.51, 4.25, 9.5], [10.96, 10.73, 6.29], [2.38, 0.28, 7.21], [0.11, 6.88, 5.31], [8.39, 11.09, 11.82], [13.57, 5.36, 1.42], [9.44, 12.35, 4.83], [2.32, 9.45, 3.67], [2.26, 2.25, 5.25], [5.27, 2.8, 9.96], [2.8, 14.23, 2.86], [0.33, 6.88, 14.01], [7.65, 13.76, 6.49], [10.79, 4.47, 0.41], [10.24, 11.98, 0.28], [11.14, 10.09, 10.75], [5.35, 7.32, 4.3], [11.28, 6.19, 11.39], [7.6, 8.4, 11.49], [4.95, 13.74, 4.6], [9.07, 6.54, 14.48], [5.7, 3.93, 5.9]]}}, "density": {"method": "The volume that VASP's r²SCAN+rVV10 gave after the learned potential's quench.", "known_error": "It was about 4% under the measured density in 32 chalcogenide glasses and films.", "g_per_cm3": 4.97}, "thermal_conductivity": {"method": "Calculated by the harmonic theory of Allen and Feldman, in r²SCAN+rVV10 without spin, by our plane-wave PAW DFT code. That relaxed the cell's atoms again at its volume, to 0.003 eV/Å, and found its force constants by perturbation theory, at 300 eV and Γ. They were interpolated to 4×4×4 wavevectors, with the long-ranged forces of the Born charges. A mode's diffusivity sums its couplings to the others by the heat flux, and we gave that sum's delta function a Gaussian's standard deviation of 0.32 meV, which is four spacings of the lower half of the modes. The modes have Bose–Einstein statistics, and the structure is frozen at every temperature. Anharmonicity, the long free paths of sound waves, any electrons' heat and a film's interfaces are left out.", "known_error": "It usually reads low, and it failed its check on changes. For about 35 chalcogenide glasses and films at room temperature, it gave a median of about 0.75 of the measured value, and 0.6 to 1.15 for eight in ten. Most bulk selenides read about 0.7, as did Ge₂Sb₂Te₅, the best-measured film, while one laboratory's films and two Te-rich glasses mostly read high. It followed the changes among bulk Ge–Ga–Se glasses, but among like tellurides it did worse than assuming none. Other temperatures are unchecked, and many such glasses soften or crystallise below 600 K.", "at_300_k_w_per_m_k": 0.146, "along_x_y_and_z_at_300_k_w_per_m_k": [0.144, 0.142, 0.152], "by_temperature_w_per_m_k": {"100 K": 0.135, "150 K": 0.141, "200 K": 0.144, "250 K": 0.145, "300 K": 0.146, "400 K": 0.146, "500 K": 0.147, "600 K": 0.147}}, "dielectric_response": {"method": "Perturbation theory in r²SCAN+rVV10 by our DFT code, on one shifted k-point, with the ions' part from the harmonic modes at Γ. One soft mode can dominate that part in a cell.", "known_error": "These weren't checked against measurements, and defect levels in a quenched cell's gap can inflate them. In 99 chalcogenide cells the electronic constant was a median 6% above that of a method in VASP, and the static one 9%. In this cell, the program warned that the k-points may be too few for this response.", "electronic_dielectric_constant": 13.1, "static_dielectric_constant": 26.2, "mean_born_charges_e": {"As": 1.88, "Se": -1.47, "Te": 0.34}}, "notes_on_the_results": {"remarks": ["One melt gave no relaxation. The relaxation stalled."]}, "run_times": ["r²SCAN+rVV10 relaxation, perturbation theory with a field and Allen–Feldman sums in our DFT code (100 atoms): 1,471 s on 16 vCPUs (AMD EPYC)."]}